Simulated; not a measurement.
{"formula": "Mn2FeSi", "space_group": "Pmmm", "property": "magnetic moments under pressure", "method": {"name": "r²SCAN, from cells of slightly less and more volume with the shape and atoms relaxed, at 0 K", "program": "dft", "known_error": "In our tests of r²SCAN on three strongly magnetic metals, the net moment's fall with pressure was within 12% of the measured one in two of them, but three times too small in YFe₂, and in 29 crystals whose d ln m/d ln V was 1 or more, another meta-GGA found no magnetic order in half, and typically differed by a factor of two in the rest."}, "notes": ["r²SCAN can give V, Cr or Mn moments that are too large, or that the real metal lacks, and may then make it far too soft. In one test, on ten metals in which a third or more of the atoms were of those elements and had at least 1 μB, three bulk moduli were 24 to 43% below the measured ones, and the rest within 18%.", "The remaining notes are on the crystal's structure and ground state.", "r²SCAN puts the magnetic metals Cr, Fe and Co too low in energy beside many of their compounds, so one that has been made can seem unstable, most of all where that element is among its competing phases.", "r²SCAN can give a metal moments that are too large, or that the real one lacks, and can choose the wrong order.", "r²SCAN's large moments on Mn made several metals' volumes over 5% too large in our tests."], "caution": "The crystal's structure or ground state is in some doubt; see the notes after the results.", "values": {"log_moment_slope_with_log_volume": 1.33, "hydrostatic_bulk_modulus_GPa": 120}, "structure": {"cell": {"a": 3.627, "b": 3.794, "c": 3.528}, "sites": [["Mn", "1a", 0, 0, 0], ["Mn", "1f", 0.5, 0.5, 0], ["Fe", "1d", 0.5, 0, 0.5], ["Si", "1g", 0, 0.5, 0.5]], "relaxed_in": "r²SCAN", "starting_structure": "a calculated one from the Alexandria database"}, "ground_state": {"method": "r²SCAN", "program": "dft", "energy_above_hull_meV_per_atom": 52, "magnetic_order": "antiferromagnetic"}, "notes_on_the_results": {"notes": ["With 2% less and more volume (steps of 0.02 in ln V), and the shape and atoms relaxed, in the same magnetic order, the pressure changes by +2.64 and −2.15 GPa, which is a bulk modulus of 120 GPa. Each 1% of volume changes a by 0.47%, b by 0.33% and c by 0.20%.", "The integral of the spin density's size, which is 2.22 μB per atom, changes by −2.52% when squeezed and by +2.81% when stretched, so d ln m/d ln V is 1.33.", "The remaining notes are on the crystal's structure and ground state.", "The crystal's relaxation moved far from the starting structure.", "In its magnetic order, a distortion shifts atoms by up to 0.07 Å, which is averaged out in the structure that is given."]}, "run_times": {"this_property": ["r²SCAN relaxation in a fixed cell, 8 runs (8 atoms, 900 k-points, spin-polarised): from 10 s (2 steps) to 47 s (3 steps) on 16 vCPUs, summing to 2.7 min."]}}